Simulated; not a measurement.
{"formula": "Sc4Ru2PdIn", "space_group": "R-3m", "property": "electric field gradients and quadrupole couplings", "method": {"name": "r²SCAN", "program": "our DFT code", "known_error": "In our tests on 74 crystals, 83 quadrupole couplings of various elements lay typically 10% from the measured ones, and within 25% four times in five, though small ones can be far off."}, "notes": ["The gradients are for atoms at rest. Vzz is the tensor's principal value of largest size. A coupling is the size of eQVzz/h, for the isotope's tabulated quadrupole moment Q (Stone, IAEA, INDC(NDS)-0833, 2021). A site's number counts its element's sites in the structure's order.", "Spin–orbit coupling is left out, which can move the gradients at and beside In. In our tests it moved some heavy elements' by next to nothing, and Bi's in Bi₂Se₃ by over half.", "The gradient at Pd is what is left of large parts that cancel. In our repeats of gradients over 0.3 × 10²¹ V/m² that passed our other checks, our DFT code's and VASP's sizes differed by over a quarter at 3 of 36 sites of Pd and 12 of 55 of Pt."], "caution": "Some of these results are doubtful; see the notes after them.", "structure": {"cell": {"a": 4.657, "c": 22.94}, "sites": [["Sc", "6c", 0, 0, 0.1196], ["Sc", "6c", 0, 0, 0.3711], ["Ru", "6c", 0, 0, 0.249], ["Pd", "3a", 0, 0, 0], ["In", "3b", 0, 0, 0.5]], "relaxed_in": "r²SCAN", "starting_structure": "a calculated one from the Alexandria database"}, "values": {"sites": {"Sc1": {"Vzz_1e21_V_per_m2": -0.44, "asymmetry": 0.0, "isotope": "45Sc", "quadrupole_coupling_size_MHz": 2.32, "highest_NQR_line_MHz": 0.496}, "Sc2": {"Vzz_1e21_V_per_m2": 0.43, "asymmetry": 0.0, "isotope": "45Sc", "quadrupole_coupling_size_MHz": 2.31, "highest_NQR_line_MHz": 0.494}, "Ru": {"Vzz_1e21_V_per_m2": -1.1, "asymmetry": 0.0, "isotope": "101Ru", "quadrupole_coupling_size_MHz": 12.3, "highest_NQR_line_MHz": 3.68}, "Pd": {"Vzz_1e21_V_per_m2": 1.59, "asymmetry": 0.0, "isotope": "105Pd", "quadrupole_coupling_size_MHz": 25.3, "highest_NQR_line_MHz": 7.59}, "In": {"Vzz_1e21_V_per_m2": -1.31, "asymmetry": 0.0, "Vzz_axis": "along c (towards a neighbouring Sc)", "isotope": "115In", "quadrupole_coupling_size_MHz": 24.4, "highest_NQR_line_MHz": 4.07}}}, "ground_state": {"method": "r²SCAN", "program": "our DFT code", "energy_above_hull_meV_per_atom": 97, "magnetic_order": "none"}, "notes_on_the_results": {"notes": ["By Löwdin's projections, In's p orbital along the axis of Vzz holds 0.95 electrons, and the two across it 0.92 each on average. These counts move charge from anions to cations, so they compare only between sites with like neighbours, and to about 0.03 electron. In our tests an imbalance of under 0.2 electron followed the gradient poorly.", "At Sc1, Sc2, Ru and Pd, a coarser mesh of k-points may change the gradient by up to a quarter, or by 0.04 × 10²¹ V/m² where it is small."]}, "run_times": {"this_property": ["Our DFT code, r²SCAN single point with electric field gradients (8 atoms, 2,916 k-points): 18 s on 16 vCPUs (Intel Xeon).", "Our DFT code, r²SCAN single point with electric field gradients (8 atoms, 1,372 k-points): 43 s on 4 vCPUs (Intel Xeon).", "Our DFT code, r²SCAN single point (8 atoms, 784 k-points): 26 s on 4 vCPUs (Intel Xeon).", "Together these used 9.4 vCPU-minutes."]}}